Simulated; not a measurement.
{"formula": "BaSrMnTe3", "space_group": "Cmcm", "property": "Bader charges", "method": {"name": "r²SCAN+rVV10, with Bader's analysis of the density", "program": "our DFT code", "known_error": "In our tests on over 100 crystals, our DFT code's and VASP's mean charges of an element differed by 0.01 e in the median, and by about 0.3 e at most, in perchlorates, where our DFT code's match a calculation with all the electrons."}, "notes": ["A Bader charge is not an oxidation state: in a salt it's usually smaller, and in an alloy it also counts how the atoms share the space.", "Our own script averages the atoms' charges, and gives any maximum of the density on a bond between two like atoms of a non-metal or metalloid to those atoms.", "The values leave out spin–orbit coupling.", "The remaining notes are on the crystal's structure and ground state.", "Without a U, the gap in r²SCAN+rVV10 of a compound with moments on an open d shell can be several times too narrow.", "With spin–orbit coupling a gap in r²SCAN+rVV10 is usually too narrow, so it needn't be nearer the real one than the gap without.", "r²SCAN+rVV10 can choose the wrong magnetic order, or give one to a crystal that really has none."], "caution": "The crystal's structure or ground state is in some doubt; see the notes after the results.", "values": {"mean_charges_e": {"Ba": 1.44, "Sr": 1.46, "Mn": 0.87, "Te": -1.26}, "mean_basin_volumes_Å3": {"Ba": 29.7, "Sr": 19.9, "Mn": 16.7, "Te": 49.0}}, "structure": {"cell": {"a": 4.623, "b": 15.006, "c": 12.303}, "sites": [["Ba", "4c", 0, 0.2497, 0.25], ["Sr", "4a", 0, 0, 0], ["Mn", "4c", 0, 0.5342, 0.25], ["Te", "4c", 0, 0.9283, 0.25], ["Te", "8f", 0, 0.3557, 0.5755]], "relaxed_in": "r²SCAN+rVV10", "starting_structure": "a calculated one from the Open Quantum Materials Database"}, "ground_state": {"method": "r²SCAN+rVV10", "program": "our DFT code", "energy_above_hull_meV_per_atom": 28, "magnetic_order": "antiferromagnetic"}, "notes_on_the_results": {"notes": ["The remaining notes are on the crystal's structure and ground state.", "The ground state's band edges weren't searched for again with spin–orbit coupling, so its gap with that may be too wide."]}, "run_times": {"this_property": ["Our DFT code, r²SCAN+rVV10 single point with Bader charges (24 atoms, 48 k-points, spin-polarised): 63 s on 16 vCPUs (AMD EPYC)."]}}